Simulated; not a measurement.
{"formula": "CaRu2Al10", "space_group": "Cmcm", "property": "surface energy and work function", "of": {"face": "(1 1 1)", "termination": "half a plane of Ru, with Al at 0.42 Å beneath it as cut"}, "method": {"name": "r²SCAN on a slab", "program": "dft", "known_error": "In our r²SCAN tests, work functions were 0.2 eV too low on average and up to 0.7 (37 faces of 16 crystals), and five elements' mean surface energies within 21% of measurement; compounds' are untested."}, "notes": ["The surface stress is rough: in our test on one face of a metal, it went from 0.8 to 1.9 N/m with the mesh and the thickness.", "The cut leaves half of one plane on each side, and a face that ends in a whole plane can have very different values.", "The cut breaks 19.3 Al–Al (2.67 to 2.85 Å), 12.9 Ca–Al (3.16 to 3.32 Å), 12.9 Ru–Al (2.56 to 2.74 Å) and 5.2 Ca–Ru (3.46 Å) bonds per nm², for the two new faces together.", "The slab is bare and stoichiometric. A learned potential (PET-OMat) chose its cut and starting positions, from which r²SCAN relaxed it. A reconstruction may have been missed, and no other thickness was tried."], "values": {"surface_energy_J_per_m2": 1.68, "work_function_eV": 4.0, "tensile_surface_stress_averaged_over_directions_N_per_m": 1.4, "outer_atoms_move_out_from_slab_middle_A": {"Ru": -0.24}}, "structure": {"cell": {"a": 9.063, "b": 10.247, "c": 9.089}, "sites": [["Ca", "4c", 0, 0.1244, 0.25], ["Ru", "8d", 0.25, 0.25, 0], ["Al", "8e", 0.2267, 0, 0], ["Al", "8f", 0, 0.1578, 0.5997], ["Al", "8f", 0, 0.3763, 0.0463], ["Al", "8g", 0.151, 0.6291, 0.25], ["Al", "8g", 0.2255, 0.3634, 0.25]], "relaxed_in": "r²SCAN", "starting_structure": "a calculated one from the Alexandria database", "slab": {"atoms": 104, "thickness_A": 10.9, "surface_cell": {"a": 12.84, "b": 13.68, "gamma": 62.1}}}, "ground_state": {"method": "r²SCAN", "program": "dft", "energy_above_hull_meV_per_atom": 0, "magnetic_order": "none"}, "notes_on_the_results": {"notes": ["Another cut of this face gives 1.62 J/m², as the mean of its two sides.", "Another cut of this face gives 1.64 J/m², as the mean of its two sides."]}, "run_times": {"this_property": ["The learned potential PET-OMat, first guess at the structure, which DFT may not use (26 atoms): 7 s on 4 vCPUs (Intel Xeon).", "The learned potential PET-OMat, screening and relaxations of candidate slabs, 4 runs (at most 112 atoms): from 83 s (1 face) to 8.2 min (13 faces) on 16 vCPUs, summing to 15 min.", "r²SCAN relaxation in a fixed cell, 6 runs (cell with vacuum): from 32 s (52 atoms, 36 k-points, 5 steps) to 4.8 min (104 atoms, 9 k-points, 6 steps) on 16 vCPUs, summing to 14 min.", "r²SCAN single point, 12 runs: from 14 s (26 atoms, 8×8×8 k-mesh) to 2.8 min (104 atoms, 20 k-points, cell with vacuum) on 16 vCPUs, summing to 16 min.", "Together these used 12 vCPU-hours.", "These runs were for 6 cuts of its faces together."]}}